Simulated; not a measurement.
{"material": "Pnma PtGe(001) on Pm-3n Nb₃Sn(100)", "family": "joints between two conductors", "design": {"substrate": "Nb3Sn", "film": "PtGe", "fit": 1}, "method": "One abrupt interface between two stoichiometric slabs in vacuum, at 0 K, with the film strained to the substrate. Each crystal was relaxed beforehand in r²SCAN+rVV10 in VASP. The learned potential PET-MAD ranked its faces and endings, and with D3 chose the arrangement, and but for a ferromagnet set the film's thinning and inner displacements and each slab's far face, which DFT holds as they are. r²SCAN+rVV10 in our DFT code (PAW, 480 eV, dipole correction) relaxed up to 6 Å on each side of the interface, and the same atoms of each slab alone, for up to three pairs of endings. The values are those of the pair with the highest work of separation less what its two cuts cost in the potential.", "check_against_measurements": {"summary": "The works were compared with published values for 30 pairs. The 6 pairs of solid elements, whose values rest on estimated surface energies, were 0.27 J/m² off (root mean square), but the 24 of a metal on a carbide, nitride or boride, mostly measured as liquid drops and then raised by 28% (the median by which the solid metals' calculated surface energies exceed their liquids' measured surface tensions), were 1.3 J/m² too high on average, and their differences hardly beat predicting none (1.15 against 1.26 J/m²). The work functions of 41 faces, nearly all of elements, were 0.31 eV off, and 0.11 eV too low on average. Works between other compounds, and the distance, are unchecked. About a fifth of the library was added after this comparison: most of its magnets, ordered alloys and semimetals, every crystal of over 24 atoms, and those with Pr, Nd or a noble gas.", "properties": {"work of separation": {"bar": "missed, with an error in a change of 1.18 J/m², against a bar of 0.45 and 1.44 for predicting no change", "least_change_taken_as_resolved": "1.45 J/m²"}, "contact potential": {"bar": "missed, with an error in a change of 0.41 eV, against a bar of 0.30 and 0.82 for predicting no change", "least_change_taken_as_resolved": "0.45 eV"}}}, "known_limit": "Where a line on other endings gives only their values, their warnings weren't printed. Such an ending may have a field, charge in its bands, next to no gap or rearranged atoms, as about half of those in a test of junctions did.", "warnings": ["Nothing tests whether the two crystals would react, or whether this interface could be grown. Other faces, endings or oxygen contents can give very different values."], "caution": "Some of these results are doubtful; see the notes after them.", "substrate": {"formula": "Nb3Sn", "space_group": "Pm-3n", "lattice_lengths_A": [5.291, 5.291, 5.291], "face": "(100)", "cells_in_the_ending": 1, "outer_planes_before_relaxing": "Nb, Nb₂Sn at 1.3 Å, Nb at 2.6 Å", "bare_work_function_eV": 3.69}, "film": {"formula": "PtGe", "space_group": "Pnma", "lattice_lengths_A": [5.757, 3.713, 6.092], "face": "(001)", "cells_in_the_ending": 1, "outer_planes_before_relaxing": "Ge, Pt at 0.6 Å, Pt at 1.3 Å, Ge at 2.0 Å", "bare_work_function_eV": 4.8}, "fit": "4 cells of PtGe(001) on 3 of Nb₃Sn(100), with [010] along [011], in 84.0 Å² and 124 atoms; the film is strained by +0.8% and −2.5% in the plane and +1.3% along its normal", "values": {"work_of_separation_J_per_m2": 3.39, "shortest_distance_across_A": 2.57, "contact_potential_eV": 1.11}, "standard_errors": {}, "definitions": {"work_of_separation_J_per_m2": "The energy to part the interface into two relaxed slabs, with the film still strained.", "shortest_distance_across_A": "The shortest distance between an atom of the substrate and one of the film.", "contact_potential_eV": "The film's work function less the substrate's, on the bare faces that join."}, "search": ["the learned potential PET-MAD, with D3's dispersion, relaxed 32 placings of 2 pairs of endings, and has a work of separation of 3.43 J/m² for this one", "Nb₃Sn ends, before relaxing and in one cell of its face, in Nb, Nb₂Sn at 1.3 Å, Nb at 2.6 Å", "PtGe ends, before relaxing and in one cell of its face, in Ge, Pt at 0.6 Å, Pt at 1.3 Å, Ge at 2.0 Å"], "other_endings": ["in the same DFT with Nb₃Sn ending in Nb₂Sn, Nb at 1.3 Å, Nb₂Sn at 2.6 Å, which ranks 0.71 J/m² behind: contact potential +0.58 eV and work of separation 2.68 J/m²"], "bonding": "shortest distance across 2.57 Å (Pt–Nb, the film's atom first); contacts within 1.17 times their covalent radii and 0.7 Å of both atoms' shortest: Pt–Nb 20.2 per nm² at 2.57–3.27 Å, Ge–Nb 16.7 per nm² at 2.61–3.14 Å, Pt–Sn 3.6 per nm² at 2.69–2.81 Å, Ge–Sn 1.2 per nm² at 2.83 Å", "structure": {"cell_A": [[5.291, 5.291, 0.0], [-10.582, 5.291, 0.0], [0.0, 0.0, 38.4]], "symbols": "Nb Nb Sn Nb Nb Nb Sn Nb Nb Nb Sn Nb Nb Nb Sn Nb Nb Nb Sn Nb Nb Nb Sn Nb Nb Nb Sn Nb Nb Nb Sn Nb Nb Nb Sn Nb Nb Nb Sn Nb Nb Nb Sn Nb Nb Nb Sn Nb Nb Nb Sn Nb Nb Nb Sn Nb Nb Nb Sn Nb Ge Pt Pt Ge Ge Pt Pt Ge Ge Pt Pt Ge Ge Pt Pt Ge Ge Pt Pt Ge Ge Pt Pt Ge Ge Pt Pt Ge Ge Pt Pt Ge Ge Pt Pt Ge Ge Pt Pt Ge Ge Pt Pt Ge Ge Pt Pt Ge Ge Pt Pt Ge Ge Pt Pt Ge Ge Pt Pt Ge Ge Pt Pt Ge", "substrate_atoms": 60, "positions_from_the_learned_potential_A": [[-4.05, 5.28, 7.21], [-1.25, 5.28, 7.22], [-2.65, 7.93, 6.91], [-5.3, 7.93, 8.24], [-2.65, 6.61, 9.61], [-7.94, 3.97, 9.61], [-5.29, 5.29, 9.76], [-5.29, 7.93, 10.96], [-3.97, 5.29, 12.3], [-1.32, 5.29, 12.3], [-2.65, 7.94, 12.3], [-5.29, 7.94, 13.62], [-2.65, 6.61, 14.91], [-7.93, 3.99, 14.95], [-5.3, 5.31, 14.94], [-5.3, 7.96, 16.37], [-3.98, 5.29, 17.55], [-1.27, 5.32, 17.58], [-2.63, 7.92, 17.49], [-5.13, 7.95, 18.98], [-9.34, 5.28, 7.21], [-6.54, 5.28, 7.22], [-7.94, 7.93, 6.91], [-0.0, 2.64, 8.24], [-7.94, 6.61, 9.61], [2.64, 3.97, 9.61], [-5.29, 10.58, 9.76], [-0.0, 2.64, 10.96], [-9.26, 5.29, 12.3], [-6.61, 5.29, 12.3], [2.65, 2.65, 12.3], [-0.01, 2.63, 13.61], [-7.94, 6.63, 15.0], [2.64, 3.92, 15.0], [-5.27, 10.57, 14.92], [0.03, 2.61, 16.35], [-9.3, 5.27, 17.64], [-6.55, 5.29, 17.65], [-7.93, 7.88, 17.75], [-0.16, 2.8, 19.03], [1.24, 5.28, 7.21], [4.04, 5.28, 7.22], [-2.65, 2.64, 6.91], [-0.0, 7.93, 8.24], [2.64, 6.61, 9.61], [-2.65, 3.97, 9.61], [0.0, 5.29, 9.76], [-0.0, 7.93, 10.96], [1.32, 5.29, 12.3], [3.97, 5.29, 12.3], [-2.65, 2.65, 12.3], [-5.29, 2.65, 13.59], [2.64, 6.56, 14.88], [-2.65, 4.0, 14.89], [-0.0, 5.28, 14.92], [-5.3, 2.67, 16.27], [1.24, 5.22, 17.57], [3.93, 5.29, 17.45], [-2.65, 2.64, 17.39], [0.06, 7.81, 18.9], [-1.06, 4.21, 31.49], [-10.14, 5.35, 30.66], [-1.58, 2.08, 30.25], [0.92, 2.23, 29.57], [-2.77, 3.29, 28.4], [-0.28, 3.42, 27.71], [-2.25, 5.42, 27.1], [-0.82, 1.33, 26.42], [-1.07, 4.17, 25.29], [-10.16, 5.36, 24.57], [-1.5, 2.04, 24.03], [1.16, 2.1, 23.22], [-2.21, 2.48, 21.74], [-0.02, 3.6, 21.69], [-2.56, 4.11, 19.76], [-0.28, 0.24, 19.85], [-5.03, 8.18, 31.49], [-3.53, 4.03, 30.66], [-5.55, 6.05, 30.25], [-3.05, 6.2, 29.57], [-6.74, 7.26, 28.4], [-4.24, 7.39, 27.71], [-6.21, 9.39, 27.1], [-4.79, 5.3, 26.42], [-5.03, 8.14, 25.29], [-3.58, 4.06, 24.6], [-5.59, 6.02, 24.06], [-2.85, 6.06, 23.22], [-6.49, 6.5, 21.82], [-4.01, 7.33, 21.42], [-6.49, 8.91, 21.15], [-5.13, 5.12, 20.06], [1.59, 6.85, 31.49], [-7.5, 8.0, 30.66], [1.07, 4.72, 30.25], [3.56, 4.88, 29.57], [-0.13, 5.93, 28.4], [2.37, 6.07, 27.71], [-4.89, 2.77, 27.1], [1.82, 3.97, 26.42], [1.66, 6.85, 25.27], [-7.51, 8.05, 24.7], [1.08, 4.72, 24.09], [3.51, 4.82, 23.25], [-0.27, 5.97, 22.26], [2.56, 6.54, 19.69], [-4.6, 2.81, 21.41], [1.85, 4.23, 20.18], [-7.67, 5.53, 31.49], [-0.88, 6.67, 30.66], [-2.9, 8.69, 30.25], [-5.7, 3.55, 29.57], [-4.09, 9.9, 28.4], [-6.89, 4.75, 27.71], [-8.86, 6.74, 27.1], [-2.15, 7.94, 26.42], [-7.68, 5.48, 25.27], [-0.87, 6.72, 24.73], [-2.92, 8.59, 24.02], [-5.78, 3.61, 23.33], [-4.07, 9.71, 22.06], [-7.71, 4.0, 19.83], [-8.79, 6.54, 20.85], [-2.0, 6.51, 20.16]], "relaxed_positions_A": [[-4.05, 5.28, 7.21], [-1.25, 5.28, 7.22], [-2.65, 7.93, 6.91], [-5.3, 7.93, 8.24], [-2.65, 6.61, 9.61], [-7.94, 3.97, 9.61], [-5.29, 5.29, 9.76], [-5.29, 7.93, 10.96], [-3.97, 5.29, 12.3], [-1.32, 5.29, 12.3], [-2.65, 7.94, 12.3], [-5.29, 7.94, 13.62], [-2.64, 6.61, 14.91], [-7.92, 4.02, 14.9], [-5.28, 5.31, 14.95], [-5.3, 7.96, 16.4], [-3.94, 5.34, 17.59], [-1.27, 5.32, 17.61], [-2.61, 7.99, 17.4], [-5.03, 7.9, 19.07], [-9.34, 5.28, 7.21], [-6.54, 5.28, 7.22], [-7.94, 7.93, 6.91], [-0.0, 2.64, 8.24], [-7.94, 6.61, 9.61], [2.64, 3.97, 9.61], [-5.29, 10.58, 9.76], [-0.0, 2.64, 10.96], [-9.26, 5.29, 12.3], [-6.61, 5.29, 12.3], [2.65, 2.65, 12.3], [-0.0, 2.64, 13.59], [-7.93, 6.63, 14.99], [2.63, 3.94, 14.99], [-5.28, 10.58, 14.94], [-0.0, 2.61, 16.34], [-9.26, 5.28, 17.63], [-6.5, 5.33, 17.65], [-7.94, 7.89, 17.71], [-0.16, 2.79, 19.04], [1.24, 5.28, 7.21], [4.04, 5.28, 7.22], [-2.65, 2.64, 6.91], [-0.0, 7.93, 8.24], [2.64, 6.61, 9.61], [-2.65, 3.97, 9.61], [0.0, 5.29, 9.76], [-0.0, 7.93, 10.96], [1.32, 5.29, 12.3], [3.97, 5.29, 12.3], [-2.65, 2.65, 12.3], [-5.29, 2.65, 13.59], [2.63, 6.56, 14.9], [-2.63, 3.98, 14.89], [-0.01, 5.28, 14.93], [-5.28, 2.65, 16.29], [1.23, 5.2, 17.57], [3.95, 5.24, 17.52], [-2.67, 2.64, 17.41], [-0.03, 7.83, 18.95], [-1.09, 4.1, 31.53], [-10.17, 5.24, 30.69], [-1.61, 1.97, 30.29], [0.89, 2.12, 29.6], [-2.8, 3.18, 28.44], [-0.31, 3.31, 27.75], [-2.28, 5.31, 27.14], [-0.85, 1.22, 26.46], [-1.09, 4.07, 25.33], [-10.25, 5.26, 24.67], [-1.57, 1.97, 24.04], [1.01, 1.98, 23.29], [-2.31, 2.43, 21.79], [-0.1, 3.52, 21.71], [-2.58, 4.08, 19.82], [-0.25, 0.31, 19.86], [-5.06, 8.06, 31.53], [-3.56, 3.92, 30.69], [-5.58, 5.93, 30.29], [-3.08, 6.09, 29.6], [-6.77, 7.14, 28.44], [-4.28, 7.28, 27.75], [-6.25, 9.27, 27.14], [-4.82, 5.18, 26.46], [-5.04, 8.04, 25.34], [-3.64, 3.97, 24.65], [-5.59, 5.91, 24.1], [-2.85, 5.9, 23.26], [-6.81, 6.91, 22.25], [-4.32, 7.02, 21.64], [-6.52, 9.02, 21.07], [-5.18, 5.07, 20.14], [1.55, 6.74, 31.53], [-7.53, 7.88, 30.69], [1.03, 4.61, 30.29], [3.53, 4.76, 29.6], [-0.16, 5.82, 28.44], [2.34, 5.96, 27.75], [-4.92, 2.66, 27.14], [1.79, 3.86, 26.46], [1.61, 6.73, 25.29], [-7.55, 7.9, 24.72], [1.08, 4.59, 24.1], [3.5, 4.73, 23.3], [-0.3, 5.86, 22.35], [2.52, 6.52, 19.7], [-4.69, 2.67, 21.44], [1.76, 4.24, 20.21], [-7.7, 5.42, 31.53], [-0.91, 6.56, 30.69], [-2.93, 8.58, 30.29], [-5.73, 3.44, 29.6], [-4.13, 9.79, 28.44], [-6.92, 4.63, 27.75], [-8.89, 6.63, 27.14], [-2.18, 7.83, 26.46], [-7.73, 5.33, 25.32], [-0.91, 6.65, 24.8], [-3.01, 8.52, 23.97], [-5.87, 3.52, 23.36], [-3.95, 9.54, 21.88], [-7.67, 4.09, 19.82], [-8.82, 6.55, 20.9], [-2.47, 6.61, 19.87]], "largest_force_eV_per_A": 0.06}, "notes_on_the_results": {"warnings": ["The interface has rearranged, moving an atom of Pt in PtGe by 2.0 Å. The work includes that, and another search could end elsewhere."]}, "run_times": ["structure search with the learned potential PET-MAD and D3 (124 atoms): 296 s on 16 vCPUs (Intel Xeon).", "r²SCAN+rVV10 relaxation of a slab in our DFT code, 5 runs (60 to 124 atoms): 118 to 570 s each on 16 vCPUs (AMD EPYC, Intel Xeon).", "r²SCAN+rVV10 single point of a slab in our DFT code, 2 runs (124 atoms): 213 to 250 s each on 60 vCPUs (AMD EPYC).", "r²SCAN+rVV10 single point of a slab in our DFT code, 3 runs (60 to 64 atoms): 102 to 131 s each on 16 vCPUs (AMD EPYC, Intel Xeon)."]}